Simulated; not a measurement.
{"formula": "MnZn13", "space_group": "C2/m", "property": "plasma frequency and Fermi velocity", "method": {"name": "r²SCAN", "program": "The DFT code and BoltzTraP2 26.3.1", "known_error": "In our tests on 28 metals, its plasma frequencies missed the measured ones by 13% in the median and were mostly too high, most of all in the magnets Fe and FeSn, at 1.7 and 2.6 times the measured."}, "notes": ["BoltzTraP2 interpolated the bands from 5954 irreducible k-points. The sums over the Fermi surface are at 300 K, without spin–orbit coupling, averaged over magnetic domains. The plasma frequency is Drude's, unscreened. All electrons are taken to have one mean free path λ, which isn't calculated. Correlations that make electrons heavier are left out.", "These are the figures of the magnetic order that is given, and can change much with that order.", "The remaining notes are on the crystal's structure and ground state.", "r²SCAN can give a metal moments that are too large, or that the real one lacks, and can choose the wrong order."], "caution": "The crystal's structure or ground state is in some doubt; see the notes after the results.", "values": {"plasma_frequency_eV": 5.23, "rms_fermi_velocity_1e5_m_per_s": 8.18, "resistivity_times_mean_free_path_1e-16_ohm_m2": 15.6, "lowest_plasma_frequency_eV": 4.36, "highest_plasma_frequency_eV": 6.43, "resistivity_times_mean_free_path_along_best_axis_1e-16_ohm_m2": 10.7, "resistivity_times_mean_free_path_along_worst_axis_1e-16_ohm_m2": 22.0}, "structure": {"cell": {"a": 10.474, "b": 6.969, "c": 5.891, "beta": 106.5}, "sites": [["Mn", "2a", 0, 0, 0], ["Zn", "2c", 0, 0, 0.5], ["Zn", "4i", 0.2309, 0, 0.3691], ["Zn", "4i", 0.3859, 0, 0.0438], ["Zn", "8j", 0.0798, 0.3086, 0.3275], ["Zn", "8j", 0.1829, 0.1903, 0.7907]], "relaxed_in": "r²SCAN", "starting_structure": "a calculated one from the Alexandria database"}, "ground_state": {"method": "r²SCAN", "program": "dft", "energy_above_hull_meV_per_atom": 64, "magnetic_order": "antiferromagnetic"}, "notes_on_the_results": {"notes": ["The plasma frequency is 6.43 eV along c, 4.67 normal to the bc plane and 4.36 along b, with a root mean square of 5.23. On their own k-mesh, these sums have 0.23 states per eV and atom at the Fermi level.", "The resistivity times λ is 10.7 × 10⁻¹⁶ Ω m² along c, 18.6 normal to the bc plane and 22.0 along b, with a harmonic mean of 15.6.", "The remaining notes are on the crystal's structure and ground state.", "Another structure of this formula, one from the Materials Project in space group C2/m too but with its atoms arranged differently, lies 51 meV per atom below the crystal."]}, "run_times": {"this_property": ["r²SCAN single point with band energies, 22 runs (28 atoms, 240 k-points, spin-polarised): from 4.0 min (bands at 271 k-points) to 7.7 min (bands at 596 k-points) on 16 vCPUs (Intel Xeon), summing to 2.0 h.", "BoltzTraP2, band interpolation and Boltzmann transport, 4 runs (28 atoms): from 10 s (22 bands, 100 irreducible k-points) to 36 s (24 bands, 2,201 irreducible k-points) on 4 vCPUs (AMD EPYC), summing to 80 s.", "BoltzTraP2, band interpolation and Boltzmann transport (28 atoms, 24 bands, 5,954 irreducible k-points): 84 s on 32 vCPUs (Intel Xeon).", "Together these used 33 vCPU-hours."]}}